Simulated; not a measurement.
{"material": "monolayer TiS₃ on Pt(110)", "family": "contacts to monolayer semiconductors", "design": {"channel": "TiS3", "contact": "Pt", "face": "(110)"}, "system": "monolayer TiS₃ on Pt(110)", "channel": "TiS₃", "contact": "Pt", "contact_structure": "fcc", "contact_face": "(110)", "method": "One unstrained sheet on a slab of the contact, relaxed in r²SCAN+rVV10 by our DFT code, with 0.1 eV of Gaussian smearing, from a structure that the learned potential PET-MAD had chosen and relaxed. The Fermi level and the electrostatic potential are from r²SCAN+rVV10 single points in our DFT code. The work of separation is from r²SCAN+rVV10 single points on the whole and its two parts, in our DFT code. The free sheet's HSE06 band edges, from our DFT code, with corrections for spin–orbit coupling and the k-mesh from r²SCAN+rVV10 in VASP 6.6.1 (our patched build), are placed by the electrostatic potential at the sheet's innermost atoms. The values are the cells' weighted mean. The sheet can shift the work function even of this contact's underside, so that is taken from a single point on each bare slab, with the contact's atoms left in place, in r²SCAN+rVV10 in our DFT code. The change in the vacuum level is counted from that bare underside too, so it includes any change that the sheet makes by moving the contact's top atoms.", "check_against_measurements": {"summary": "Against published spectra of 18 monolayers on clean conductors (such as those of Bruix et al.), hole barriers were 0.20 eV off (root mean square, and 0.64 at worst), and the change from one channel to another 0.13 eV off, while three monolayer transistors' electron barriers (Xing et al. and Liu et al.) were 0.16 to 0.63 eV under the calculated ones. The change from one contact to another is much less sure: in those spectra it was 0.23 eV off, no better than predicting no change (0.20), and in devices, mostly of thicker flakes that were calculated as one sheet, it was 0.34 eV off against 0.42, a gain that rests on one laboratory's series, with only 5 of 14 large calculated changes measured at half their size or more. One more measured contact gave no result, as its relaxation didn't settle. A later comparison, with one spectrum each of MoSSe, WSSe, PtTe₂, phosphorene, arsenene and PbI₂ (such as that of Sakano et al.), was worse: their hole barriers were 0.38 eV off (0.73 for phosphorene), and a change of channel 0.41 eV, against 0.73 for predicting none. Beyond those, only the dichalcogenides of Mo and W, PtSe₂, InSe and GaSe were compared. The other properties, the metallic compounds and most of the other contacts weren't.", "properties": {"electron barrier": {"bar": "missed, with an error of 0.23 eV in a change of contact in spectra, against 0.20 for predicting no change, though it met the bar in devices and, over all the spectra, for a change of channel", "least_change_taken_as_resolved": "0.45 eV"}, "hole barrier": {"bar": "missed, with an error of 0.23 eV in a change of contact in spectra, against 0.20 for predicting no change, though it met the bar in devices and, over all the spectra, for a change of channel", "least_change_taken_as_resolved": "0.45 eV"}}, "failed": {"a barrier's change between two contacts, against spectra": "an error in a change of 0.23 eV, against a bar of 0.40 and 0.20 for predicting no change, though it beat that against devices"}}, "limits": "This is an ideal, clean and static contact to an undoped sheet, unlike a metal that is evaporated straight onto one. The free sheet's edges are moved rigidly, which leaves out the contact's screening of the gap and the mixing of their states. Barriers read from transistors can be far lower. Only pure Fe, Co and Ni have spin, and no charge density wave is looked for, though a contact's free top layer can relax into one. A thin slab's work function and the change in its vacuum level swing with its thickness, and the sheet can settle differently on each slab. Here the two slabs' changes are 0.10 eV apart (1.9% of the work function).", "caution": "Some of these results are doubtful; see the notes after them.", "definitions": "The electron barrier is the sheet's conduction edge less the Fermi level, and the hole barrier the Fermi level less its valence edge. The spacing is between the two facing planes of atoms. The work of separation parts the two without letting either relax.", "free_sheet": {"structure": "ZrSe₃ type", "lattice_A": [3.401, 5.006], "ionisation_energy_eV": 5.817, "electron_affinity_eV": 4.702}, "values": {"electron_barrier_eV": 0.245, "hole_barrier_eV": 0.87, "work_function_of_slab_underside_eV": 5.317, "vacuum_level_change_on_adding_sheet_eV": -0.342, "rigid_work_of_separation_J_per_m2": 2.127, "spacing_between_outer_planes_A": 2.071}, "cells": [{"contact_thickness": "6 planes", "contact_strains": [0.0414, 0.0006], "area_A2": 34.05, "weight": 0.5, "values": {"electron_barrier_eV": 0.216, "hole_barrier_eV": 0.899, "work_function_of_slab_underside_eV": 5.347, "vacuum_level_change_on_adding_sheet_eV": -0.393, "rigid_work_of_separation_J_per_m2": 2.273, "spacing_between_outer_planes_A": 2.061}, "largest_force_eV_per_A": 0.022, "structure_from_learned_potential": {"cell_A": [[0.0, 5.006, 0.0], [-6.802, 0.0, 0.0], [0.0, 0.0, 28.447]], "symbols": ["Ti", "Ti", "S", "S", "S", "S", "S", "S", "Ti", "Ti", "S", "S", "S", "S", "S", "S", "Pt", "Pt", "Pt", "Pt", "Pt", "Pt", "Pt", "Pt", "Pt", "Pt", "Pt", "Pt", "Pt", "Pt", "Pt", "Pt", "Pt", "Pt"], "positions_A": [[-10.199, 2.521, 19.949], [-8.444, 5.042, 17.282], [-10.002, 3.99, 15.725], [-8.503, 3.537, 21.444], [-10.403, 6.036, 15.728], [-8.503, 6.507, 21.446], [-10.2, 5.02, 19.011], [-8.496, 2.52, 18.172], [-6.798, 2.521, 19.964], [-5.16, 4.988, 17.285], [-6.723, 3.816, 15.803], [-5.094, 3.535, 21.447], [-6.877, 6.212, 15.809], [-5.094, 6.506, 21.444], [-6.8, 5.02, 19.065], [-5.1, 2.518, 18.172], [-2.378, 3.428, 13.648], [0.004, 0.017, 13.794], [-4.416, 1.596, 13.649], [-2.213, 0.858, 12.322], [-6.801, 2.508, 12.417], [-4.587, 4.155, 12.323], [-2.267, 3.337, 11.02], [0.0, 0.0, 11.02], [-4.535, 1.669, 11.02], [-2.267, 0.834, 9.614], [0.0, 2.503, 9.614], [-4.535, 4.172, 9.614], [-2.267, 3.337, 8.109], [-6.802, 0.0, 8.109], [-4.535, 1.669, 8.109], [-2.267, 0.834, 7.0], [-6.802, 2.503, 7.0], [-4.535, 4.172, 7.0]]}, "structure_after_dft": {"cell_A": [[0.0, 5.006, 0.0], [-6.802, 0.0, 0.0], [0.0, 0.0, 28.447]], "symbols": ["Ti", "Ti", "S", "S", "S", "S", "S", "S", "Ti", "Ti", "S", "S", "S", "S", "S", "S", "Pt", "Pt", "Pt", "Pt", "Pt", "Pt", "Pt", "Pt", "Pt", "Pt", "Pt", "Pt", "Pt", "Pt", "Pt", "Pt", "Pt", "Pt"], "positions_A": [[-10.198, 2.515, 19.89], [-8.423, 5.048, 17.26], [-9.953, 3.993, 15.685], [-8.498, 3.537, 21.398], [-10.443, 6.039, 15.686], [-8.516, 6.506, 21.41], [-10.198, 5.018, 18.969], [-8.486, 2.514, 18.13], [-6.797, 2.515, 19.924], [-5.173, 4.985, 17.261], [-6.687, 3.819, 15.781], [-5.079, 3.532, 21.41], [-6.908, 6.212, 15.78], [-5.097, 6.5, 21.399], [-6.798, 5.018, 19.049], [-5.109, 2.515, 18.13], [-2.379, 3.431, 13.632], [0.003, 0.007, 13.753], [-4.418, 1.589, 13.632], [-2.216, 0.856, 12.335], [-6.8, 2.507, 12.436], [-4.584, 4.158, 12.335], [-2.267, 3.337, 10.994], [0.0, 0.0, 10.994], [-4.535, 1.669, 10.994], [-2.267, 0.834, 9.671], [0.0, 2.503, 9.671], [-4.535, 4.172, 9.671], [-2.267, 3.337, 8.153], [-6.802, 0.0, 8.153], [-4.535, 1.669, 8.153], [-2.267, 0.834, 7.068], [-6.802, 2.503, 7.068], [-4.535, 4.172, 7.068]]}}, {"contact_thickness": "7 planes", "contact_strains": [0.0414, 0.0006], "area_A2": 34.05, "weight": 0.5, "values": {"electron_barrier_eV": 0.274, "hole_barrier_eV": 0.842, "work_function_of_slab_underside_eV": 5.287, "vacuum_level_change_on_adding_sheet_eV": -0.291, "rigid_work_of_separation_J_per_m2": 1.981, "spacing_between_outer_planes_A": 2.081}, "largest_force_eV_per_A": 0.025, "structure_from_learned_potential": {"cell_A": [[0.0, 5.006, 0.0], [-6.802, 0.0, 0.0], [0.0, 0.0, 30.045]], "symbols": ["Ti", "Ti", "S", "S", "S", "S", "S", "S", "Ti", "Ti", "S", "S", "S", "S", "S", "S", "Pt", "Pt", "Pt", "Pt", "Pt", "Pt", "Pt", "Pt", "Pt", "Pt", "Pt", "Pt", "Pt", "Pt", "Pt", "Pt", "Pt", "Pt", "Pt", "Pt", "Pt"], "positions_A": [[-4.586, -0.524, 21.551], [-2.932, 1.975, 18.946], [-4.439, 1.116, 17.231], [-2.881, 0.487, 23.045], [-4.681, 3.138, 17.592], [-2.881, 3.459, 23.028], [-4.611, 1.962, 20.672], [-2.868, -0.513, 19.759], [-1.179, -0.515, 21.545], [0.518, 1.946, 18.88], [-0.893, 0.792, 17.205], [0.517, 0.493, 23.043], [-1.421, 2.802, 17.174], [0.514, 3.465, 23.04], [-1.176, 1.98, 20.627], [0.515, -0.529, 19.754], [-2.213, 3.305, 15.036], [-0.086, 0.068, 15.082], [-4.533, 1.505, 14.98], [-2.286, 0.802, 13.748], [-6.776, 2.519, 13.785], [-4.548, 4.076, 13.843], [-2.267, 3.337, 12.374], [0.0, 0.0, 12.374], [-4.535, 1.669, 12.374], [-2.267, 0.834, 10.986], [0.0, 2.503, 10.986], [-4.535, 4.172, 10.986], [-2.267, 3.337, 9.644], [-6.802, 0.0, 9.644], [-4.535, 1.669, 9.644], [-2.267, 0.834, 8.111], [-6.802, 2.503, 8.111], [-4.535, 4.172, 8.111], [-2.267, 3.337, 7.0], [0.0, 0.0, 7.0], [-4.535, 1.669, 7.0]]}, "structure_after_dft": {"cell_A": [[0.0, 5.006, 0.0], [-6.802, 0.0, 0.0], [0.0, 0.0, 30.045]], "symbols": ["Ti", "Ti", "S", "S", "S", "S", "S", "S", "Ti", "Ti", "S", "S", "S", "S", "S", "S", "Pt", "Pt", "Pt", "Pt", "Pt", "Pt", "Pt", "Pt", "Pt", "Pt", "Pt", "Pt", "Pt", "Pt", "Pt", "Pt", "Pt", "Pt", "Pt", "Pt", "Pt"], "positions_A": [[-4.52, -0.808, 21.395], [-2.887, 1.66, 18.728], [-4.415, 0.498, 17.254], [-2.8, 0.209, 22.882], [-4.623, 2.878, 17.258], [-2.823, 3.178, 22.874], [-4.519, 1.694, 20.517], [-2.829, -0.81, 19.605], [-1.119, -0.808, 21.366], [0.648, 1.72, 18.73], [-0.892, 0.673, 17.16], [0.586, 0.214, 22.872], [-1.347, 2.709, 17.159], [0.563, 3.184, 22.884], [-1.119, 1.694, 20.448], [0.591, -0.81, 19.605], [-2.166, 3.285, 15.087], [-0.085, 0.083, 15.088], [-4.527, 1.688, 15.204], [-2.304, 0.828, 13.811], [-6.756, 2.528, 13.811], [-4.531, 4.181, 13.913], [-2.267, 3.337, 12.446], [0.0, 0.0, 12.446], [-4.535, 1.669, 12.446], [-2.267, 0.834, 11.06], [0.0, 2.503, 11.06], [-4.535, 4.172, 11.06], [-2.267, 3.337, 9.759], [-6.802, 0.0, 9.759], [-4.535, 1.669, 9.759], [-2.267, 0.834, 8.224], [-6.802, 2.503, 8.224], [-4.535, 4.172, 8.224], [-2.267, 3.337, 7.131], [0.0, 0.0, 7.131], [-4.535, 1.669, 7.131]]}}], "notes_on_the_results": {"notes": ["in the slab's own method the sheet's conduction edge lies at −0.13 eV from the Fermi level, so with 0.1 eV of smearing electrons enter that band and hold the Fermi level there; the electron barrier uses HSE06's edge with its spin–orbit shift, which lies at +0.37 eV from that one", "a bond in the sheet has changed by over 10%, so the barriers only say where the free sheet's edges would lie"]}, "run_times": ["starting structure from the learned potential PET-MAD, 2 runs (34 to 37 atoms): 26 to 53 s each on 16 vCPUs (AMD EPYC).", "r²SCAN+rVV10 relaxation in our DFT code, 2 runs (34 to 37 atoms): 80 to 341 s each on 16 vCPUs (AMD EPYC).", "r²SCAN+rVV10 single point in our DFT code, 2 runs (34 to 37 atoms): 76 to 97 s each on 16 vCPUs (AMD EPYC).", "r²SCAN+rVV10 single points on the whole and its two parts in our DFT code, 2 runs (34 to 37 atoms): 70 to 102 s each on 16 vCPUs (AMD EPYC, Intel Xeon).", "single point in r²SCAN+rVV10, in our DFT code, 2 runs (18 to 21 atoms): 46 to 206 s each on 8 vCPUs (AMD EPYC, Intel Xeon)."]}